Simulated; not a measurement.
{"material": "amorphous In₉₄W₆ oxide", "family": "amorphous oxide semiconductors", "design": {"base": "In", "second": "W", "second_percent": 6, "third": null, "third_percent": 0, "fourth": null, "fourth_percent": 0}, "nominal_atomic_percent": {"In": 36.29, "O": 61.39, "W": 2.32}, "method": "One cell of this glass, which learned potentials quenched from the melt and DFT then relaxed. One cell's values scatter about the glass's. Springs kept the hot anions from pairing. So fast a quench leaves more disorder than a real glass has, and the composition may really crystallise or unmix. VASP then calculated the cells in r²SCAN+rVV10 at one k-point, without spin. A cell counts as relaxed if no force is over 0.15 eV/Å. A learned potential proposes how the ions follow a strain or a field, and directions in which it slides are pinned. That can leave one cell's modulus a fifth too high. The moduli are Voigt's averages, an upper bound. Neighbours are counted within 1.32 times the cation's usual distance to its three nearest anions, and their means are over the cations. The mean bond length averages each kind of bond's median. The formation energy is from the elements' crystals and molecules, whose runs had their own cutoff and k-meshes, with no correction. The electrons' responses are plain r²SCAN's. ε∞ is from our DFT code, by perturbation theory on a 3×3×3 mesh, with the cells as VASP had relaxed them. The ions' part of κ is VASP's, with Born charges from a finite field at one k-point. The spectrum is VASP's, of independent electrons on a 3×3×3 mesh, with the empty bands raised by HSE06's shift. Tauc's line is fitted where α is 30,000 to 200,000 per cm, and no gap is given where it ends well below the cells' lowest transitions. The index is at 633 nm, from our DFT code's ε∞, with that spectrum's dispersion.", "check_against_measurements": {"summary": "Against measurements on dense films and bulk glasses of oxides and oxynitrides, this method's mean error, and its root-mean-square error in a change, were: density 1% low and 5% (45 cases); Young's modulus 18% low and 21% (29 cases); index 1% high and 3% (34 cases); dielectric constant κ 3% low and 37% (76 cases); Tauc gap 13% low and 23% (31 cases, and 1 with no value). Over amorphous materials of all sorts, they were 1% high and 2% for 50 bond lengths, and 1% high and 13% for 53 coordination numbers. No formation energy or thermal conductivity was compared. Those cases had ε∞ from VASP's finite field at one k-point, so the index and κ with our DFT code's ε∞ haven't been compared with measurements.", "properties": {"density": {"bar": "met", "least_change_taken_as_resolved": "12%"}, "Young's modulus": {"bar": "missed, with an error in a change of 21% (23% among films), against a bar of 11% and 64% for predicting no change", "least_change_taken_as_resolved": "26%"}, "refractive index": {"bar": "missed, with an error in a change of 4.1% among films, against a bar of 3.5% and 19% for predicting no change", "least_change_taken_as_resolved": "7%"}, "dielectric constant κ": {"bar": "missed, with an error in a change of 37% (45% among films), against a bar of 15% and 90% for predicting no change", "least_change_taken_as_resolved": "57%"}, "mean bond length": {"bar": "missed, with an error in a change of 2.7% among films, against a bar of 2% and 22% for predicting no change", "least_change_taken_as_resolved": "4%"}, "mean coordination number": {"bar": "missed, with an error in a change of 13% (15% among films), against a bar of 10% and 69% for predicting no change", "least_change_taken_as_resolved": "17%"}}}, "atoms_in_the_cell": {"In": 36, "O": 63, "W": 3}, "density_g_per_cm3": 7.08, "youngs_modulus_gpa": 98.723, "mean_coordination": 5.718, "mean_bond_length_angstrom": 2.142, "formation_energy_ev_per_atom": -1.856, "static_dielectric_constant": 15.898, "refractive_index": 2.188, "bulk_modulus_gpa": 113.706, "shear_modulus_gpa": 36.421, "electronic_dielectric_constant": 4.523, "hse06_gap_between_levels_at_gamma_ev": 2.44, "failures": [], "structure_from_the_learned_potential": {"cubic_cell_side_angstrom": 11.038, "positions_angstrom": {"In": [[10.953, 1.255, 1.756], [8.276, 6.049, 8.575], [8.77, 9.586, 7.19], [9.049, 1.539, 5.138], [2.108, 6.477, 10.373], [8.668, 10.093, 2.174], [2.189, 0.445, 10.547], [10.537, 8.428, 10.228], [5.424, 7.529, 6.535], [4.766, 5.592, 3.741], [10.883, 7.017, 7.013], [1.435, 1.109, 6.465], [9.621, 4.249, 3.331], [5.063, 8.413, 10.042], [4.586, 2.214, 6.333], [7.496, 2.114, 8.62], [5.168, 0.417, 0.726], [4.748, 10.706, 8.113], [2.867, 3.557, 1.304], [10.472, 1.007, 9.309], [5.414, 8.561, 2.479], [2.763, 0.699, 3.028], [2.38, 8.826, 1.657], [2.018, 9.187, 8.128], [7.713, 10.208, 10.318], [1.494, 3.83, 4.285], [10.625, 4.055, 10.734], [2.794, 7.926, 4.768], [10.835, 7.019, 2.416], [2.801, 4.886, 7.018], [7.199, 4.654, 6.014], [5.919, 10.404, 5.044], [10.983, 9.732, 4.608], [10.291, 3.894, 7.072], [8.062, 2.283, 0.654], [8.129, 7.704, 4.44]], "O": [[5.582, 3.635, 5.201], [6.334, 5.983, 7.616], [7.088, 8.962, 6.138], [10.16, 5.061, 8.914], [4.431, 3.788, 7.802], [0.855, 5.238, 6.454], [9.156, 2.634, 9.881], [5.685, 3.969, 2.63], [8.911, 8.867, 0.391], [0.317, 5.348, 3.478], [3.127, 4.48, 3.146], [4.079, 8.6, 7.966], [4.023, 10.181, 2.315], [0.232, 2.172, 7.764], [0.685, 1.908, 10.782], [10.558, 3.087, 4.967], [1.578, 0.102, 4.678], [8.351, 2.911, 6.822], [9.007, 5.635, 6.54], [10.064, 10.99, 6.157], [6.492, 6.355, 4.829], [6.979, 1.122, 4.827], [1.289, 8.403, 3.437], [6.758, 4.074, 9.23], [4.556, 1.682, 3.79], [3.733, 6.215, 5.651], [5.323, 6.326, 10.181], [7.483, 4.359, 0.886], [1.518, 4.709, 0.208], [8.707, 0.084, 8.651], [6.436, 9.435, 8.859], [0.982, 7.5, 8.885], [7.734, 6.716, 10.445], [6.513, 6.851, 1.877], [9.188, 0.458, 0.682], [6.119, 9.525, 0.657], [0.794, 7.69, 0.706], [0.547, 10.197, 9.612], [3.301, 5.7, 8.841], [2.453, 0.218, 8.086], [6.681, 1.46, 2.097], [3.783, 7.289, 2.814], [4.041, 10.638, 10.131], [1.428, 10.75, 1.466], [9.843, 0.398, 3.409], [4.27, 0.164, 6.06], [6.733, 1.138, 10.484], [4.355, 3.86, 10.732], [9.742, 8.253, 5.727], [2.549, 2.925, 5.93], [9.843, 3.108, 1.577], [1.357, 8.497, 6.253], [5.875, 1.344, 7.723], [4.721, 8.698, 4.873], [7.919, 3.29, 4.026], [3.465, 1.575, 1.026], [3.28, 8.071, 10.982], [9.816, 5.86, 0.775], [1.479, 2.389, 2.695], [8.724, 6.162, 2.973], [9.386, 7.963, 8.445], [9.716, 8.625, 3.181], [7.084, 9.425, 3.422]], "W": [[6.159, 2.519, 3.543], [5.043, 4.756, 9.372], [7.922, 6.044, 1.05]]}}, "structure_relaxed_by_dft": {"cubic_cell_side_angstrom": 11.011, "positions_angstrom": {"In": [[10.933, 1.261, 1.752], [8.238, 6.045, 8.567], [8.722, 9.568, 7.188], [9.038, 1.537, 5.134], [2.118, 6.459, 10.342], [8.634, 10.092, 2.187], [2.2, 0.446, 10.52], [10.517, 8.405, 10.214], [5.387, 7.503, 6.511], [4.773, 5.578, 3.684], [10.859, 7.007, 7.01], [1.429, 1.106, 6.459], [9.594, 4.254, 3.331], [5.079, 8.371, 10.019], [4.574, 2.193, 6.296], [7.491, 2.105, 8.591], [5.168, 0.399, 0.734], [4.758, 10.683, 8.105], [2.866, 3.531, 1.29], [10.461, 1.016, 9.294], [5.393, 8.535, 2.481], [2.755, 0.696, 3.028], [2.378, 8.799, 1.65], [2.027, 9.167, 8.121], [7.718, 10.174, 10.304], [1.489, 3.841, 4.269], [10.599, 4.061, 10.712], [2.765, 7.891, 4.753], [10.798, 7.028, 2.41], [2.802, 4.859, 6.981], [7.166, 4.642, 6.007], [5.88, 10.38, 5.022], [10.957, 9.714, 4.612], [10.27, 3.898, 7.054], [8.044, 2.284, 0.649], [8.105, 7.687, 4.45]], "O": [[5.56, 3.628, 5.164], [6.294, 5.97, 7.612], [7.048, 8.937, 6.125], [10.13, 5.071, 8.894], [4.441, 3.765, 7.769], [0.855, 5.236, 6.432], [9.145, 2.644, 9.857], [5.652, 3.91, 2.573], [8.907, 8.837, 0.432], [0.315, 5.36, 3.468], [3.125, 4.471, 3.125], [4.08, 8.578, 7.949], [4.026, 10.161, 2.31], [0.241, 2.187, 7.753], [0.706, 1.92, 10.766], [10.536, 3.09, 4.957], [1.574, 0.101, 4.671], [8.335, 2.91, 6.796], [8.976, 5.634, 6.51], [10.05, 10.973, 6.164], [6.467, 6.335, 4.817], [6.965, 1.117, 4.836], [1.271, 8.398, 3.428], [6.77, 4.07, 9.192], [4.555, 1.638, 3.805], [3.717, 6.19, 5.614], [5.288, 6.286, 10.186], [7.469, 4.36, 0.855], [1.521, 4.694, 0.205], [8.693, 0.095, 8.638], [6.455, 9.403, 8.833], [0.982, 7.476, 8.86], [7.679, 6.755, 10.425], [6.441, 6.785, 1.908], [9.18, 0.458, 0.665], [6.13, 9.479, 0.663], [0.799, 7.66, 0.701], [0.542, 10.173, 9.593], [3.301, 5.681, 8.8], [2.451, 0.241, 8.101], [6.698, 1.399, 2.106], [3.74, 7.269, 2.776], [4.057, 10.605, 10.114], [1.425, 10.721, 1.461], [9.811, 0.418, 3.407], [4.238, 0.136, 6.063], [6.716, 1.136, 10.455], [4.346, 3.79, 10.674], [9.711, 8.245, 5.737], [2.541, 2.913, 5.904], [9.819, 3.108, 1.582], [1.353, 8.497, 6.243], [5.882, 1.333, 7.678], [4.693, 8.667, 4.834], [7.889, 3.288, 4.004], [3.47, 1.56, 1.027], [3.265, 8.082, 10.921], [9.778, 5.859, 0.764], [1.477, 2.39, 2.692], [8.685, 6.161, 2.966], [9.351, 7.954, 8.445], [9.678, 8.622, 3.193], [7.058, 9.411, 3.422]], "W": [[6.157, 2.492, 3.528], [5.036, 4.726, 9.336], [7.888, 6.051, 1.049]]}}, "run_times": ["melt and quench on the learned potential PET-MAD-S 1.6, 2 runs (102 atoms): 2,861 to 2,880 s each on 16 vCPUs (Intel Xeon).", "r²SCAN response to a field in our DFT code, 4 runs (98 to 102 atoms): 31 to 33 s each on one H100."]}